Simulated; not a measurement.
{"formula": "VCl2F2", "space_group": "P2/c", "property": "Bader charges", "method": {"name": "r²SCAN+U+rVV10 (U = 1 eV on V), with Bader's analysis of the density", "program": "our DFT code", "known_error": "In our tests on over 100 crystals, our DFT code's and VASP's mean charges of an element differed by 0.01 e in the median, and by about 0.3 e at most, in perchlorates, where our DFT code's match a calculation with all the electrons."}, "notes": ["A Bader charge is not an oxidation state: in a salt it's usually smaller, and in an alloy it also counts how the atoms share the space.", "Our own script averages the atoms' charges, and gives any maximum of the density on a bond between two like atoms of a non-metal or metalloid to those atoms.", "The remaining notes are on the crystal's structure and ground state.", "In our tests on five chlorides and bromides, the gap in r²SCAN with a U was up to 1.5 eV too narrow. We have tested no fluoride, whose gap may be several eV too narrow.", "r²SCAN+U+rVV10 can choose the wrong magnetic order, or give one to a crystal that really has none.", "A U can give moments to a compound with one d electron that really has none, as it does the metal SrVO₃, and VO₂, whose ions really pair."], "caution": "The crystal's structure or ground state is in some doubt; see the notes after the results.", "values": {"mean_charges_e": {"V": 2.15, "Cl": -0.4, "F": -0.67}, "mean_basin_volumes_Å3": {"V": 7.5, "Cl": 29.6, "F": 13.8}}, "structure": {"cell": {"a": 5.316, "b": 7.461, "c": 4.844, "beta": 99.19}, "sites": [["V", "2e", 0, 0.1352, 0.25], ["Cl", "4g", 0.2615, 0.3267, 0.4678], ["F", "4g", 0.1896, 0.0717, 0.9664]], "relaxed_in": "r²SCAN+U+rVV10 (U = 1 eV on V)", "starting_structure": "a calculated one, made by putting other elements into a structure from the Materials Project or the Crystallography Open Database and relaxing it with the learned potential PET-OMat"}, "ground_state": {"method": "r²SCAN+U+rVV10", "program": "our DFT code", "energy_above_hull_meV_per_atom": 33, "magnetic_order": "ferromagnetic", "kind_of_order_is_decided_in_this_method": false}, "notes_on_the_results": {"notes": ["The remaining notes are on the crystal's structure and ground state.", "The magnetic order is undecided, since the lowest states are too close to rank with confidence.", "The gap depends on the order: in r²SCAN+U+rVV10 and on the same k-points, another state, with opposed spins and no net moment, has a gap that is 0.07 eV wider."]}, "run_times": {"this_property": ["Our DFT code, r²SCAN+U+rVV10 single point with Bader charges (10 atoms, 224 k-points, spin-polarised): 26 s on 16 vCPUs (Intel Xeon)."]}}